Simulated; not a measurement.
{"formula": "LaMnInSe3", "space_group": "P2_1/m", "property": "band gap", "method": {"name": "HSE06, without phonons or spin–orbit coupling", "program": "dft", "known_error": "In our tests on eight chalcogenides of divalent manganese, HSE06 missed the measured gap by 0.3 eV on average, and was about 1 eV too narrow in the one oxide."}, "notes": ["Whether the gap is direct is judged in the zone of the magnetic cell, which is twice as large as the crystal's primitive cell and folds its bands.", "HSE06 with spin–orbit coupling isn't set up here for magnets.", "Spin–orbit coupling, which is left out, may change this gap.", "The remaining notes are on the crystal's structure and ground state.", "r²SCAN+rVV10 can choose the wrong magnetic order, or give one to a crystal that really has none."], "values": {"band_gap_eV": 1.93, "gap_type": "indirect", "least_direct_gap_eV": 2.1, "band_gap_with_spin_orbit_eV": null}, "structure": {"cell": {"a": 7.703, "b": 4.303, "c": 10.057, "beta": 98.19}, "sites": [["La", "2e", 0.2364, 0.25, 0.4151], ["Mn", "2e", 0.9668, 0.25, 0.8909], ["In", "2e", 0.6178, 0.25, 0.1665], ["Se", "2e", 0.0385, 0.25, 0.6571], ["Se", "2e", 0.2034, 0.25, 0.0892], ["Se", "2e", 0.5145, 0.25, 0.6577]], "relaxed_in": "r²SCAN+rVV10", "starting_structure": "a calculated one from the Open Quantum Materials Database"}, "ground_state": {"method": "r²SCAN+rVV10", "program": "dft", "energy_above_hull_meV_per_atom": 65, "band_gap_eV": 1.44, "magnetic_order": "antiferromagnetic"}, "run_times": {"this_property": ["HSE06 single point with band energies (24 atoms, 12 k-points, bands at 5 k-points, spin-polarised): 53 s on 32 vCPUs (AMD EPYC).", "PBEsol+U single point (24 atoms, 6 k-points, spin-polarised): 19 s on 4 vCPUs (AMD EPYC).", "HSE06 single point (24 atoms, 12 k-points, spin-polarised): 39 s on 32 vCPUs (AMD EPYC).", "Together these used 50 vCPU-minutes."]}}